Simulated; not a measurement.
{"formula": "YOCl", "space_group": "R-3m", "property": "Bader charges", "method": {"name": "r²SCAN+rVV10, with Bader's analysis of the density", "program": "our DFT code", "known_error": "In our tests on over 100 crystals, our DFT code's and VASP's mean charges of an element differed by 0.01 e in the median, and by about 0.3 e at most, in perchlorates, where our DFT code's match a calculation with all the electrons."}, "notes": ["A Bader charge is not an oxidation state: in a salt it's usually smaller, and in an alloy it also counts how the atoms share the space.", "Our own script averages the atoms' charges, and gives any maximum of the density on a bond between two like atoms of a non-metal or metalloid to those atoms.", "The remaining notes are on the crystal's structure and ground state.", "The gap in r²SCAN+rVV10 is typically 20 to 30% too narrow, by our tests."], "values": {"mean_charges_e": {"Y": 2.2, "O": -1.44, "Cl": -0.76}, "mean_basin_volumes_Å3": {"Y": 12.8, "O": 14.3, "Cl": 30.2}}, "structure": {"cell": {"a": 3.782, "c": 27.903}, "sites": [["Y", "6c", 0, 0, 0.2178], ["O", "6c", 0, 0, 0.1364], ["Cl", "6c", 0, 0, 0.387]], "relaxed_in": "r²SCAN+rVV10", "starting_structure": "a calculated one from the Materials Project"}, "ground_state": {"method": "r²SCAN+rVV10", "program": "our DFT code", "energy_above_hull_meV_per_atom": 0, "magnetic_order": "none"}, "run_times": {"this_property": ["Our DFT code, r²SCAN+rVV10 single point with Bader charges (6 atoms, 432 k-points): 7 s on 4 vCPUs (AMD EPYC)."]}}